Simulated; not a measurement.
{"formula": "YNpBr6", "space_group": "C2", "property": "effective masses", "method": {"name": "r²SCAN+rVV10 without spin–orbit coupling or phonons, as the bare bands' conductivity masses, averaged over each edge's carriers at 300 K", "program": "The DFT code and BoltzTraP2 26.3.1"}, "notes": ["The layers lie in the ab plane.", "A carrier's mass is the harmonic mean over directions.", "The distance to the next band is the least at one k-point, among the states within 0.1 eV of the edge.", "A density-of-states mass is that of one band with both spins which would hold as many carriers.", "The moments are held in their order, which a real crystal may have lost at 300 K. Another order, even of nearly the same energy, can halve or double a heavy mass.", "Values are capped at 50 mₑ. A heavier mass is only rough, and the interpolation's noise can make it far too light.", "In reality an actinide's 5f bands are much changed by spin–orbit coupling and by correlation, which are left out, so the figures for any edge that is made of them are only a rough guide.", "Coordinates of k are in the reciprocal axes of the conventional cell.", "The remaining notes are on the crystal's structure and ground state.", "A partly filled 5f shell has several states in r²SCAN, and a calculation can end in one that is up to 0.1 eV per atom above the lowest, with another gap and another ranking of the magnetic orders.", "The ground state's moments on neptunium are the spins alone, without the orbital moments that spin–orbit coupling brings. The real moments on neptunium, and their order, may be quite different, or they may vanish.", "r²SCAN puts the filled 5f levels of neptunium too high and the empty ones too low, so the real gap may be much wider than r²SCAN's, as it was by 1.5 to 2 eV in our tests of three dioxides.", "With spin–orbit coupling a gap in r²SCAN+rVV10 is usually too narrow, so it needn't be nearer the real one than the gap without.", "r²SCAN+rVV10 can choose the wrong magnetic order, or give one to a crystal that really has none."], "caution": "Some of these results are doubtful; see the notes after them.", "values": {"electron_mass_mₑ": 26, "electron_masses_by_direction_mₑ": {"along a": 11, "along b": "over 50", "normal to the ab plane": "over 50"}, "electron_mass_within_layers_mₑ": 19, "electron_density_of_states_mass_mₑ": 11, "effective_density_of_conduction_states_at_300_K_per_cm3": 8.9e+20, "conduction_bottom_at": "near k = (0.55, 0.03, −0.38)", "distance_to_the_next_conduction_band_of_its_spin_eV": 0.0, "distance_to_the_conduction_bottom_of_the_other_spin_eV": 0.55, "hole_mass_mₑ": 20, "hole_masses_by_direction_mₑ": {"at 8° from [101]": 9.2, "along b": 32, "at 13° from [10−1]": "over 50"}, "hole_mass_within_layers_mₑ": 22, "hole_density_of_states_mass_mₑ": 7.4, "effective_density_of_valence_states_at_300_K_per_cm3": 5e+20, "valence_top_at": "Γ", "distance_to_the_next_valence_band_of_its_spin_eV": 0.08, "distance_to_the_valence_top_of_the_other_spin_eV": 1.96}, "structure": {"cell": {"a": 7.316, "b": 12.401, "c": 6.77, "beta": 110.78}, "sites": [["Y", "2a", 0, 0, 0], ["Np", "2a", 0, 0.3357, 0], ["Br", "4c", 0.2324, 0.163, 0.2552], ["Br", "4c", 0.2315, 0.9969, 0.7495], ["Br", "4c", 0.2504, 0.3426, 0.7506]], "relaxed_in": "r²SCAN+rVV10", "starting_structure": "a calculated one from the Open Quantum Materials Database"}, "ground_state": {"method": "r²SCAN+rVV10", "program": "dft", "energy_above_hull_meV_per_atom": 47, "magnetic_order": "ferromagnetic", "kind_of_order_is_decided_in_this_method": false}, "notes_on_the_results": {"notes": ["Electrons, whose edge lies at a point near k = (0.55, 0.03, −0.38): 10.7 mₑ along a, 82 along b and 100 normal to the ab plane, with a harmonic mean of 26.0. Within the layers the mass runs from 10.7 mₑ along a to 82 along b, with a harmonic mean of 18.9, or 17.6 with the heavier counted as 50. Their density-of-states mass, that of one band with both spins which would hold as many carriers as all their valleys do, is 10.8 mₑ. At the edge's own wavevector, the next band of its spin lies 0.10 eV higher. Among the states within 0.1 eV of the edge, that vertical distance falls to zero. The other spin's edge lies about 0.55 eV higher.", "Holes, whose edge lies at Γ: 9.21 mₑ at 8° from [101], 32.4 along b and 74 at 13° from [10−1], with a harmonic mean of 19.6. Within the layers the mass runs from 16.1 mₑ along a to 32.4 along b, with a harmonic mean of 21.5. Their density-of-states mass, that of one band with both spins which would hold as many carriers as all their valleys do, is 7.35 mₑ. At the edge's own wavevector, the next band of its spin lies 0.19 eV lower. Among the states within 0.1 eV of the edge, that vertical distance falls to about 0.08 eV. The other spin's edge lies about 1.96 eV lower.", "HSE06 puts the conduction bottom at zone-boundary point k = (0, 1, 0), so the electrons' masses may differ from these.", "The gap of these bands, 1.82 eV, is well under HSE06's, 3.34, so their edges may be other states than the real ones, or have other shapes.", "The remaining notes are on the crystal's structure and ground state.", "The magnetic order is undecided, since the lowest states are too close to rank with confidence."], "on_the_method": {"known_error": "We have no test on magnets or on bands as narrow as its electrons' and holes', whose masses depend strongly on the functional, and whose real carriers often hop as small polarons."}}, "run_times": {"this_property": ["r²SCAN+rVV10 single point with band energies, 5 runs (8 atoms, 162 k-points, spin-polarised): from 74 s (bands at 63 k-points) to 3.7 min (bands at 320 k-points) on 16 vCPUs (Intel Xeon), summing to 11 min.", "BoltzTraP2, band interpolation and Boltzmann transport (8 atoms, 7 bands, 141 irreducible k-points): 3 s on 4 vCPUs (AMD EPYC).", "Together these used 2.9 vCPU-hours."]}}